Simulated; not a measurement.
{"formula": "NaPrTe2", "space_group": "Fd-3m", "property": "dielectric response", "method": {"name": "r²SCAN perturbation theory for the field, and r²SCAN+rVV10 finite displacements for the vibrations, at 0 K", "program": "our DFT code", "known_error": "In our tests against measurements, in r²SCAN, electronic permittivities of main-group and closed-shell compounds were typically 4% too high (65 crystals), and static ones under 20 were 4% off (85, mostly measured at room temperature), but no tested crystal had 4f in the core without being an oxide."}, "notes": ["In our tests on crystals that have gaps under 1.5 eV and no Pb or Bi, the electronic permittivity was up to 40% off.", "The indices and the reflectance, at normal incidence, hold well below the gap and above the vibrations, and the polarisability is by Clausius and Mossotti's relation.", "Tensors have x along a and y in the plane of a and b, and a Born tensor is that of the atom at its site's listed position, with a row for each direction of the field.", "The listed frequencies are harmonic, at Γ and transverse, with each degenerate set given once. Stability away from Γ wasn't calculated.", "The values leave out spin–orbit coupling.", "The remaining notes are on the crystal's structure and ground state.", "Pr is calculated as trivalent, with its 4f electrons held in the core, so their moment and levels are left out. Its PAW file is pslibrary's, regenerated with an added f projector that was set by agreement with VASP.", "The gap in r²SCAN+rVV10 is typically 20 to 30% too narrow, by our tests.", "With spin–orbit coupling a gap in r²SCAN+rVV10 is usually too narrow, so it needn't be nearer the real one than the gap without.", "The ground state's values with spin–orbit coupling are our DFT code's without it, plus the changes that VASP finds in r²SCAN, since our DFT code can't add it with our PAW files that hold 4f electrons in the core."], "caution": "Some of these results are doubtful; see the notes after them.", "structure": {"origin_choice": 2, "cell": {"a": 12.869}, "sites": [["Na", "16c", 0, 0, 0], ["Pr", "16d", 0.5, 0.5, 0.5], ["Te", "32e", 0.2516, 0.2516, 0.2516]], "relaxed_in": "r²SCAN+rVV10", "starting_structure": "a measured one from the Crystallography Open Database"}, "values": {"static_permittivity": 15.6, "electronic_permittivity": 6.92, "ionic_permittivity": 8.69, "refractive_index": 2.63, "principal_refractive_indices": [2.631, 2.631, 2.631], "birefringence": 0.0, "reflectance_below_the_gap": 0.202, "electronic_polarisability_Å3_per_formula_unit": 21.1, "static_permittivity_tensor": [[15.6, 0, 0], [0, 15.6, 0], [0, 0, 15.6]], "electronic_permittivity_tensor": [[6.92, 0, 0], [0, 6.92, 0], [0, 0, 6.92]], "born_charges_e": [{"site": "Na", "mean": 1.35, "tensor": [[1.35, -0.19, -0.19], [-0.19, 1.35, -0.19], [-0.19, -0.19, 1.35]]}, {"site": "Pr", "mean": 3.83, "tensor": [[3.83, 0.93, 0.93], [0.93, 3.83, 0.93], [0.93, 0.93, 3.83]]}, {"site": "Te", "mean": -2.59, "tensor": [[-2.59, 0.3, 0.3], [0.3, -2.59, 0.3], [0.3, 0.3, -2.59]]}], "infrared_active_frequencies_cm-1": [55, 96, 126, 131, 162], "permittivity_that_each_adds": [0.0, 3.94, 3.0, 1.73, 0.02], "other_optical_frequencies_cm-1": [42, 64, 76, 93, 94, 95, 102, 109, 116, 117, 133, 135, 138, 165], "highest_polar_longitudinal_frequency_cm-1": 177}, "ground_state": {"method": "r²SCAN+rVV10", "program": "our DFT code", "energy_above_hull_meV_per_atom": 0, "magnetic_order_without_4f_moments": "none"}, "notes_on_the_results": {"notes": ["The least direct gap is only 1.29 eV in r²SCAN+rVV10, whose gaps are usually too narrow, so the electronic permittivity and the figures that grow with it may be too large. In our tests r²SCAN's ε∞ was 7% above measurement in GaAs, but 29% in Cu₂O, whose band edge has d states.", "Of the 8.69 that the ions add to the mean permittivity, 3.94 comes from the vibration at 96 cm⁻¹ (kinetic energy 65% Pr, 18% Te and 17% Na), 3.00 from that at 126 cm⁻¹ (75% Na and 20% Te) and 1.73 from that at 131 cm⁻¹ (50% Na, 30% Te and 20% Pr). The polar vibrations' mean frequency, weighted by what each adds and taken over inverse squares, is 110 cm⁻¹.", "The lowest optical vibration's kinetic energy is 51% Te and 46% Pr, and the highest one's 65% Pr and 31% Na.", "The structure's symmetry forbids piezoelectricity.", "The remaining notes are on the crystal's structure and ground state.", "The ground state's band edges weren't searched for again with spin–orbit coupling, so its gap with that may be too wide."]}, "run_times": {"this_property": ["Our DFT code, r²SCAN+rVV10 finite-difference Γ-point phonons with their ground state (16 atoms, 4×4×4 k-mesh): 8.7 min on 16 vCPUs (AMD EPYC).", "Our DFT code, r²SCAN DFPT permittivity and Born charges with their ground state (16 atoms, 4×4×4 k-mesh, 6×6×6 k-mesh for the field's response in a reduced basis): 5.9 min on 16 vCPUs (AMD EPYC).", "Together these used 3.9 vCPU-hours."]}}